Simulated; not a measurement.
{"formula": "Mg5MnSb4", "space_group": "P3m1", "property": "orbital make-up of the electronic states", "method": {"name": "r²SCAN+rVV10, with Löwdin's projections of the states", "program": "our DFT code", "known_error": "In our tests on 61 crystals, our DFT code and VASP agreed within 0.05 eV on a centre and 1 point on a share nine times in ten, but another choice of orbitals often changes a share by 10 to 60% of itself, and typically moves a centre by 0.1 eV, or by 0.3 for an early metal's d and 0.7 for a metal's p."}, "notes": ["Our DFT code projects the states on free atoms' orbitals, made orthogonal by Löwdin's method, and our own script averages over energy, so counts and shares are approximate.", "A shell's centre is the mean energy of the middle 80% of its filled states, over all its element's atoms, and its marks are the means around their 10% and 90% points. Its count includes its share of the bonds, so a formally empty shell has one too.", "Energies are from the valence-band top, and states are counted down to −12 eV, or −17 for Sb 5s and Sb 5p. A shell may have gaps between its marks, so its centre is a mean and needn't be a level. Weight in a distant band can pull a mark far out, and the centre too.", "The shares of the highest filled and the lowest empty state are means over any states that are degenerate with them. Those within 0.3 eV can differ, since a flatter band nearby can outweigh that state.", "These states are calculated without spin–orbit coupling, which would split Sb 5p.", "The remaining notes are on the crystal's structure and ground state.", "A non-collinear magnetic order, of which none was calculated, may be lower.", "Without a U, the gap in r²SCAN+rVV10 of a compound with moments on an open d shell can be several times too narrow.", "With spin–orbit coupling a gap in r²SCAN+rVV10 is usually too narrow, so it needn't be nearer the real one than the gap without.", "r²SCAN+rVV10 can choose the wrong magnetic order, or give one to a crystal that really has none."], "caution": "Some of these results are doubtful; see the notes after them.", "values": {"filled_shells": {"Mn 3d": {"electrons_per_atom": 5.4, "centre_eV": -3.46, "lower_mark_eV": -4.3, "upper_mark_eV": -1.6}, "Sb 5s": {"electrons_per_atom": 1.8, "centre_eV": -9.34, "lower_mark_eV": -10.0, "upper_mark_eV": -6.4}, "Sb 5p": {"electrons_per_atom": 4.8, "centre_eV": -2.4, "lower_mark_eV": -4.4, "upper_mark_eV": -0.8}}, "shares_within_0.3_eV_of_the_valence_band_top_percent": {"Sb 5p": 81, "Mn 3d": 12, "Sb 5s": 1, "the rest": 6}, "shares_within_0.3_eV_of_the_conduction_band_bottom_percent": {"Mn 3d": 21, "Sb 5p": 9, "Sb 5s": 3, "the rest": 67}, "shares_of_the_highest_filled_state_percent": {"Sb 5p": 74, "Mn 3d": 17, "Sb 5s": 1, "the rest": 9}, "shares_of_the_lowest_empty_state_percent": {"Mn 3d": 14, "Sb 5p": 8, "the rest": 78}}, "structure": {"cell": {"a": 4.518, "c": 14.376}, "sites": [["Mg", "1a", 0, 0, 0], ["Mg", "1a", 0, 0, 0.4973], ["Mg", "1b", "1/3", "2/3", 0.1856], ["Mg", "1b", "1/3", "2/3", 0.6814], ["Mg", "1c", "2/3", "1/3", 0.8667], ["Mn", "1c", "2/3", "1/3", 0.3681], ["Sb", "1a", 0, 0, 0.2998], ["Sb", "1a", 0, 0, 0.796], ["Sb", "1c", "2/3", "1/3", 0.0708], ["Sb", "1c", "2/3", "1/3", 0.5664]], "relaxed_in": "r²SCAN+rVV10", "starting_structure": "a calculated one from the Alexandria database"}, "ground_state": {"method": "r²SCAN+rVV10", "program": "our DFT code", "energy_above_hull_meV_per_atom": 27, "magnetic_order": "antiferromagnetic"}, "notes_on_the_results": {"notes": ["The rest of the states lies in shells that aren't named, such as most elements' outer s, or in no orbital, as between the atoms. At the conduction-band bottom it is so large that the named shells are a poor description. Most metals' empty p shells aren't projected on, so their neighbours' counts and shares take in part of that weight.", "The remaining notes are on the crystal's structure and ground state.", "In its magnetic order, a distortion shifts atoms by up to 0.02 Å, which is averaged out in the structure that is given."]}, "run_times": {"this_property": ["Our DFT code, r²SCAN+rVV10 single point with density of states (20 atoms, 196 k-points, 1,352-point k-mesh for the density of states, spin-polarised): 7.3 min on 16 vCPUs (AMD EPYC)."]}}